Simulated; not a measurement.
{"formula": "Y2ScMg3", "space_group": "P4/mmm", "property": "a calculation that gave no result", "of": {"calculation": "the spins' linear response", "settings": {"transition": "Curie", "functional": "r2SCAN"}}, "method": {"name": "the spins' linear response, for the crystal as relaxed in r²SCAN", "program": "dft"}, "caution": "The crystal's structure or ground state is in some doubt; see the notes after the results.", "structure": {"cell": {"a": 3.739, "c": 11.271}, "sites": [["Y", "2g", 0, 0, 0.3266], ["Sc", "1a", 0, 0, 0], ["Mg", "1d", 0.5, 0.5, 0.5], ["Mg", "2h", 0.5, 0.5, 0.1511]], "relaxed_in": "r²SCAN", "starting_structure": "a calculated one from the Alexandria database"}, "ground_state": {"method": "r²SCAN", "program": "dft", "energy_above_hull_meV_per_atom": 9, "magnetic_order": "ferromagnetic"}, "notes_on_the_results": {"notes": ["The calculation in r²SCAN gave no ordering temperature. The response couldn't be completed, as happens where a moment dies on the finer mesh or the state is unstable, so there are no values.", "The remaining notes are on the crystal's structure and ground state.", "DFT often gives a metal weak moments that the real one lacks, so this one's may not be real."]}, "run_times": {"this_calculation": ["r²SCAN single point (6 atoms, 100 k-points, spin-polarised, light settings): 9 s on 4 vCPUs (AMD EPYC).", "r²SCAN single point with exchange couplings, stopped by an error (6 atoms, 845 k-points, spin-polarised): 1.9 min on 16 vCPUs (AMD EPYC).", "Together these used 30 vCPU-minutes."]}}